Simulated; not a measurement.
{"fragment": "SiHF3", "formula": "SiHF3", "face": "tetragonal WSi₂(112)", "about": "Part of a network of reactions for the thermal atomic layer deposition of WSi2 on itself. The slab was cut from the crystal at rev-vdW-DF2's lattice (a = 3.226, c = 7.858 Å), and is 8.4 Å thick, with its lowest 57% of atoms held and Si outermost. In rev-vdW-DF2 it had the lowest surface energy of 19 endings of 9 low-index faces that aren't polar, each in its smallest cell, at chemical potentials midway between those of the film's equilibria with its two neighbouring solids. In rev-vdW-DF2's tests of this slab with Cl, CO and an adatom, a finer k-mesh than the energies' moved an energy of adsorption by up to 0.005 eV (0.3%), a wider cell (where the site was the same) by 0.04 eV (2.4%), and more held layers by 0.09 eV (5.5%), where the percentages are of those energies' mean size. Its outer atoms shift off their symmetric places, in patterns that lie within 0.02 eV a cell of one another. The film is taken to be this form of the crystal, though it may grow in another, or be amorphous.", "method": "Plane-wave PAW DFT. rev-vdW-DF2 made the structures and vibrations, from starts that learned potentials proposed, and r²SCAN+rVV10, optB88-vdW and RPBE are single points on those structures. optB88-vdW is close kin to rev-vdW-DF2, so their agreement shows little, and RPBE has no dispersion, so it binds large fragments too weakly. A star marks what is adsorbed. Each fragment is alone in its cell on a clean face, where a film that grows is crowded and rough. Energies are electronic, with no zero-point energy unless they say so. The slab is W24Si60, with its lowest 48 atoms held, in a cell of 1.24 nm² by 27.5 Å, with a dipole correction. Its k-mesh is 2×2 shifted for structures and 3×3 for energies, which are extrapolated from a Gaussian smearing of 0.2 eV. Each energy had a search for lower electronic states. rev-vdW-DF2's also tested for a magnet, and the other methods have spin only where it found one. Free molecules and solids were relaxed in rev-vdW-DF2 too, in cells and meshes of their own, and each method has one cutoff for them and the slab. Atoms count as bonded within 1.22 times the sum of their covalent radii plus 0.1 Å, and hollows of different stacking aren't told apart. Wavenumbers are with the slab held still, so by the reduced mass the stretch of a bond to one of its atoms is too low, by up to about half where that atom is much the lighter.", "search": "The learned potential PET-MAD relaxed 112 starts, which were made by bringing the free molecule down onto the face, so a form that lies behind a barrier isn't among them. It then tried 64 changes to the lowest. Another learned potential relaxed 144 more starts. DFT relaxed 5 of the proposed structures.", "known_errors": ["Against 9 binding energies of H, O and small molecules on Ru, Rh and Ir, derived from measurements, the mean absolute error was 0.33 eV (29% of the mean size) in rev-vdW-DF2, 0.49 (43%) in r²SCAN+rVV10, 0.33 (29%) in optB88-vdW and 0.29 (25%) in RPBE. In rev-vdW-DF2, all of them were too strong. RPBE's error is mostly that of NH₃ and two alkanes, which it binds too weakly or not at all. In rev-vdW-DF2, 7 differences between them of over 0.2 eV (0.61 on average) were 25% off, and 100% had the right sign. So rev-vdW-DF2 missed our pass mark (0.2 eV and 25%, with differences under 50% off and 85% right in sign). Trends between faces are barely tested. No measured case had a halogen, a precursor or a large ligand, or was on Mo or a compound.", "A random 75 early fragments were searched again, about three times as hard and from another seed. In rev-vdW-DF2 that found a state over 0.1 eV lower (3% of a mean formation energy) in 6 of them, by at most 0.8 eV. The larger ones among them had had about 50 to 65 starts on PET-MAD, where later ones have 112."], "adsorption_energy_eV": {"reaction": "SiHF3(g) → SiHF3*", "rev-vdW-DF2": -0.23, "r²SCAN+rVV10": -0.26, "optB88-vdW": -0.29, "RPBE": 0.09, "range": "0.38 eV, 175% of their mean size (0.06 eV without RPBE)", "signs": "differ, but only by RPBE's"}, "formation_energy_eV": {"reaction": "3 HF(g) + SiH4(g) → SiHF3* + 3 H2(g)", "rev-vdW-DF2": -4.14, "r²SCAN+rVV10": -4.42, "optB88-vdW": -4.36, "RPBE": -3.43, "range": "0.99 eV, 24% of their mean size (0.28 eV without RPBE)", "signs": "agree"}, "desorption": {"about": "Whole, by detailed balance with an ideal gas, assuming that every collision sticks with no barrier, on 15 sites a nm². It may react sooner. The adsorbate's atoms vibrate harmonically on a rigid slab, with imaginary modes and those under 50 cm⁻¹ raised to that, which understates the entropy of what is loosely bound.", "°C": [200, 300, 400], "rev-vdW-DF2_zero_point_change_on_adsorbing_eV": 0.01, "free_energy_of_adsorption_at_10_Pa_eV": {"rev-vdW-DF2": [0.87, 1.08, 1.29], "r²SCAN+rVV10": [0.83, 1.05, 1.26], "optB88-vdW": [0.81, 1.02, 1.23]}, "log10_rate_constant_per_s": {"rev-vdW-DF2": [13.2, 13.4, 13.5], "r²SCAN+rVV10": [12.8, 13.1, 13.3], "optB88-vdW": [12.5, 12.9, 13.1], "range": [0.7, 0.5, 0.4]}, "unbound_at_this_structure_or_too_weakly_bound_for_a_rate_in": ["RPBE"]}, "in_rev-vdW-DF2": {"bonded": "no bond to the slab", "bonds_to_the_slab_Å": "none, and the nearest contact is 3.06 Å", "own_bonds_Å": {"F1–Si2": 1.58, "Si2–H3": 1.47, "Si2–F4": 1.59, "Si2–F5": 1.59}, "bader_charge_e": -0.05, "bader_charges_e": {"F1": -0.84, "Si2": 3.15, "H3": -0.65, "F4": -0.85, "F5": -0.85}, "work_function_eV": {"clean": 4.63, "with_it": 4.89}, "largest_move_of_a_slab_atom_Å": 0.03, "wavenumbers_cm-1": "15 20 23 35 40 51 285 290 398 794 800 806 937 945 2271", "structure_Å": "F1 0.00 0.00 4.62; Si2 0.32 -0.65 3.21; H3 -0.29 0.14 2.13; F4 1.90 -0.71 3.05; F5 -0.23 -2.13 3.21"}, "run_times": ["a search for a fragment's poses with the learned potential PET-MAD (89 atoms): 733 s on 16 vCPUs (AMD EPYC).", "relaxations with a learned potential, and not DFT (89 atoms): 19 s on one shared H100.", "rev-vdW-DF2 relaxation of a slab, 6 runs (84 to 89 atoms): 26 to 290 s each on 16 vCPUs (AMD EPYC).", "rev-vdW-DF2 single point on a slab, with a search for lower electronic states, 3 runs (84 to 89 atoms): 15 to 298 s each on 16 vCPUs (AMD EPYC).", "r²SCAN+rVV10 single point on a slab, with a search for lower electronic states, 2 runs (84 to 89 atoms): 90 to 131 s each on 16 vCPUs (AMD EPYC).", "optB88-vdW single point on a slab, with a search for lower electronic states, 2 runs (84 to 89 atoms): 30 to 54 s each on 16 vCPUs (AMD EPYC).", "RPBE single point on a slab, with a search for lower electronic states, 2 runs (84 to 89 atoms): 39 to 50 s each on 16 vCPUs (AMD EPYC, Intel Xeon).", "rev-vdW-DF2 force constants of an adsorbate by finite differences in the DFT code (89 atoms): 462 s on 16 vCPUs (AMD EPYC)."]}